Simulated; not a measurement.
{"material": "Cmcm Hf₃AlN(001) on P6₃/mmc Ti₂AlC(0001)", "family": "joints between two conductors", "design": {"substrate": "Ti2AlC", "film": "Hf3AlN", "fit": 1}, "method": "One abrupt interface between two stoichiometric slabs in vacuum, at 0 K, with the film strained to the substrate. Indices are on the axes of each space group's standard setting. Each crystal was relaxed beforehand in r²SCAN+rVV10 in VASP. The learned potential PET-MAD ranked its faces and endings, and with D3 chose the arrangement, and but for magnetic metals and some other magnets set the film's thinning and inner displacements and each slab's far face, which DFT holds as they are. r²SCAN+rVV10 in our DFT code (PAW, 480 eV, dipole correction) relaxed up to 6 Å on each side of the interface, and the same atoms of each slab alone, for up to three pairs of endings. The values are those of the pair with the highest work of separation less the cost of its two cuts, which is the potential's less what the bare slabs gain in DFT.", "check_against_measurements": {"summary": "The works were compared with published values for 30 pairs. The 6 pairs of solid elements, whose values rest on estimated surface energies, were 0.27 J/m² off (root mean square), but the 24 of a metal on a carbide, nitride or boride, mostly measured as liquid drops and then raised by 28% (the median by which the solid metals' calculated surface energies exceed their liquids' measured surface tensions), were 1.3 J/m² too high on average, and their differences hardly beat predicting none (1.15 against 1.26 J/m²). The work functions of 41 faces, nearly all of elements, were 0.31 eV off, and 0.11 eV too low on average. Works between other compounds, and the distance, are unchecked. About a fifth of the library was added after this comparison: most of its magnets, ordered alloys and semimetals, every crystal of over 24 atoms, and those with Pr, Nd or a noble gas.", "properties": {"work of separation": {"bar": "missed, with an error in a change of 1.18 J/m², against a bar of 0.45 and 1.44 for predicting no change", "least_change_taken_as_resolved": "1.45 J/m²"}, "contact potential": {"bar": "missed, with an error in a change of 0.41 eV, against a bar of 0.30 and 0.82 for predicting no change", "least_change_taken_as_resolved": "0.45 eV"}}}, "warnings": ["Nothing tests how far the two crystals would react in time, or whether this interface could be grown. Other faces, endings or oxygen contents can give very different values."], "substrate": {"formula": "Ti2AlC", "space_group": "P6_3/mmc", "lattice_lengths_A": [3.052, 3.052, 13.682], "face": "(0001)", "cells_in_the_ending": 1, "outer_planes_before_relaxing": "Ti, C at 1.1 Å, Ti at 2.3 Å", "on_the_relaxed_bare_face": "each element's outermost atom lies at a depth of 0.0 Å for Ti, 1.1 Å for C and 4.6 Å for Al", "bare_work_function_eV": 4.82}, "film": {"formula": "Hf3AlN", "space_group": "Cmcm", "lattice_lengths_A": [3.295, 11.325, 8.834], "face": "(001)", "cells_in_the_ending": 1, "outer_planes_before_relaxing": "HfAl, Hf at 1.8 Å, N at 2.2 Å, Hf at 2.6 Å", "on_the_relaxed_bare_face": "each element's outermost atom lies at a depth of 0.0 Å for Al, 0.2 Å for Hf and 2.3 Å for N", "note": "The lattice lengths are the unstrained crystal's, and the bare levels the strained film's.", "bare_work_function_eV": 3.9}, "fit": "6 cells of Hf₃AlN(001) on 14 of Ti₂AlC(0001), with [110] along [11-20], in 112.9 Å² and 202 atoms; the film is strained by +4.8% and −3.7% in the plane and −0.1% along its normal", "values": {"work_of_separation_J_per_m2": 3.57, "shortest_distance_across_A": 2.69, "contact_potential_eV": -0.92}, "standard_errors": {}, "definitions": {"work_of_separation_J_per_m2": "The energy to part the interface into two relaxed slabs, with the film still strained.", "shortest_distance_across_A": "The shortest distance between an atom of the substrate and one of the film.", "contact_potential_eV": "The film's work function less the substrate's, on the bare faces that join."}, "search": ["the learned potential PET-MAD, with D3's dispersion, relaxed 64 placings of 4 pairs of endings, and has a work of separation of 3.87 J/m² for this one", "Ti₂AlC ends, before relaxing and in one cell of its face, in Ti, C at 1.1 Å, Ti at 2.3 Å", "Hf₃AlN ends, before relaxing and in one cell of its face, in HfAl, Hf at 1.8 Å, N at 2.2 Å, Hf at 2.6 Å"], "other_endings": ["in the same DFT with Hf₃AlN ending in Hf, N at 0.4 Å, Hf at 0.7 Å, HfAl at 2.6 Å, which ranks 0.35 J/m² behind: contact potential −1.07 eV and work of separation 3.22 J/m², with a bare work function of 3.75 eV for Hf₃AlN and N–Ti nearest across (its joined cell's furthest atom, of Hf, moved 0.33 Å)", "in the same DFT with Ti₂AlC ending in Al, Ti at 2.3 Å and Hf₃AlN ending in Hf, N at 0.4 Å, Hf at 0.7 Å, HfAl at 2.6 Å, which ranks 1.07 J/m² behind: contact potential −0.52 eV and work of separation 2.53 J/m², with a bare work function of 4.27 eV for Ti₂AlC, a bare work function of 3.75 eV for Hf₃AlN and N–Al nearest across (its joined cell's furthest atom, of Al, moved 0.73 Å)"], "bonding": "shortest distance across 2.69 Å (Al–Ti, the film's atom first); contacts within 1.17 times their covalent radii and 0.7 Å of both atoms' shortest: Al–Ti 12.4 per nm² at 2.69–3.25 Å, Hf–Ti 12.4 per nm² at 2.79–3.38 Å", "structure": {"cell_A": [[-6.104, 0.0, 0.0], [1.526, -18.502, 0.0], [0.0, 0.0, 38.4]], "symbols": "Al Ti C Ti Al Ti C Ti Al Ti C Ti Al Ti C Ti Al Ti C Ti Al Ti C Ti Al Ti C Ti Al Ti C Ti Al Ti C Ti Al Ti C Ti Al Ti C Ti Al Ti C Ti Al Ti C Ti Al Ti C Ti Al Ti C Ti Al Ti C Ti Al Ti C Ti Al Ti C Ti Al Ti C Ti Al Ti C Ti Al Ti C Ti Al Ti C Ti Al Ti C Ti Al Ti C Ti Al Ti C Ti Al Ti C Ti Al Ti C Ti Al Ti C Ti Hf N Hf Hf Al Hf N Hf Hf Al Hf N Hf Hf Al Hf N Hf Hf Al Hf N Hf Hf Al Hf N Hf Hf Al Hf N Hf Hf Al Hf N Hf Hf Al Hf N Hf Hf Al Hf N Hf Hf Al Hf N Hf Hf Al Hf N Hf Hf Al Hf N Hf Hf Al Hf N Hf Hf Al Hf N Hf Hf Al Hf N Hf Hf Al Hf N Hf Hf Al Hf N Hf Hf Al", "substrate_atoms": 112, "positions_from_the_learned_potential_A": [[-3.05, -14.1, 6.61], [-1.52, -14.98, 8.84], [-3.05, -15.86, 10.0], [-3.05, -14.1, 11.15], [-1.53, -14.98, 13.4], [-3.04, -14.11, 15.7], [-3.04, -15.85, 16.87], [-1.53, -14.93, 18.1], [-4.57, -11.46, 6.61], [-3.05, -12.33, 8.84], [-4.58, -13.22, 10.0], [-4.58, -11.45, 11.15], [-3.05, -12.33, 13.4], [-4.57, -11.46, 15.63], [-4.59, -13.19, 16.83], [-3.06, -12.23, 17.86], [0.01, -14.1, 6.61], [-4.58, -14.98, 8.84], [0.0, -15.86, 10.0], [0.0, -14.1, 11.15], [-4.58, -14.98, 13.4], [-0.01, -14.1, 15.72], [0.01, -15.86, 16.89], [-4.58, -14.92, 17.99], [-1.52, -11.46, 6.61], [0.0, -12.33, 8.84], [-1.52, -13.22, 10.0], [-1.52, -11.45, 11.15], [-0.0, -12.33, 13.4], [-1.5, -11.47, 15.63], [-1.52, -13.2, 16.84], [-0.02, -12.27, 17.99], [-3.05, -8.81, 6.61], [-1.52, -9.69, 8.84], [-3.05, -10.57, 10.0], [-3.05, -8.81, 11.15], [-1.53, -9.69, 13.4], [-3.04, -8.8, 15.59], [-3.02, -10.53, 16.73], [-1.47, -9.66, 17.82], [-4.57, -6.17, 6.61], [-3.05, -7.05, 8.84], [-4.58, -7.93, 10.0], [-4.58, -6.17, 11.15], [-3.05, -7.05, 13.4], [-4.59, -6.16, 15.62], [-4.56, -7.92, 16.73], [-3.02, -7.07, 17.89], [0.01, -8.81, 6.61], [-4.58, -9.69, 8.84], [0.0, -10.57, 10.0], [0.0, -8.81, 11.15], [-4.58, -9.69, 13.4], [0.03, -8.81, 15.6], [0.04, -10.56, 16.77], [-4.51, -9.63, 17.9], [-1.52, -6.17, 6.61], [0.0, -7.05, 8.84], [-1.52, -7.93, 10.0], [-1.52, -6.17, 11.15], [-0.0, -7.05, 13.4], [-1.54, -6.16, 15.61], [-1.51, -7.93, 16.72], [0.01, -7.07, 17.89], [-3.05, -3.53, 6.61], [-1.52, -4.41, 8.84], [-3.05, -5.29, 10.0], [-3.05, -3.52, 11.15], [-1.53, -4.41, 13.4], [-3.08, -3.54, 15.65], [-3.09, -5.3, 16.77], [-1.58, -4.48, 17.93], [-4.57, -0.88, 6.61], [-3.05, -1.76, 8.84], [-4.58, -2.64, 10.0], [-4.58, -0.88, 11.15], [-3.05, -1.76, 13.4], [-4.57, -0.89, 15.68], [-4.62, -2.68, 16.81], [-3.09, -1.86, 17.95], [0.01, -3.53, 6.61], [-4.58, -4.41, 8.84], [0.0, -5.29, 10.0], [0.0, -3.52, 11.15], [-4.58, -4.41, 13.4], [-0.03, -3.54, 15.64], [-0.03, -5.31, 16.77], [-4.66, -4.46, 17.95], [-1.52, -0.88, 6.61], [0.0, -1.76, 8.84], [-1.52, -2.64, 10.0], [-1.52, -0.88, 11.15], [-0.0, -1.76, 13.4], [-1.53, -0.89, 15.67], [-1.56, -2.68, 16.79], [-0.05, -1.8, 17.92], [-1.52, -16.74, 6.61], [0.0, -17.62, 8.84], [-3.05, -0.0, 10.0], [-1.52, -16.74, 11.15], [-0.0, -17.62, 13.4], [-1.51, -16.74, 15.74], [-3.04, -0.03, 16.86], [0.07, -17.68, 17.98], [-4.57, -16.74, 6.61], [-3.05, -17.62, 8.84], [-6.1, -0.0, 10.0], [-4.58, -16.74, 11.15], [-3.05, -17.62, 13.4], [-4.56, -16.73, 15.71], [-6.08, -0.01, 16.8], [-3.02, -17.64, 18.01], [-2.78, -7.91, 31.79], [-1.71, -9.83, 31.67], [0.13, -8.67, 31.23], [-2.1, -9.71, 29.33], [-4.09, -7.51, 29.33], [0.16, -8.67, 27.45], [-1.68, -9.83, 27.12], [-2.76, -7.9, 26.76], [-0.49, -6.86, 24.88], [-4.63, -9.04, 24.88], [-2.79, -7.89, 22.95], [-1.71, -9.84, 22.69], [0.14, -8.69, 22.32], [-2.31, -9.71, 20.54], [-4.34, -7.53, 20.23], [-2.01, -4.82, 31.79], [-0.95, -6.74, 31.67], [-5.21, -5.58, 31.23], [-1.34, -6.63, 29.33], [-3.33, -4.43, 29.33], [-5.18, -5.58, 27.45], [-0.92, -6.74, 27.12], [-2.0, -4.82, 26.76], [0.29, -3.78, 24.9], [-3.84, -5.96, 24.87], [-1.96, -4.8, 22.97], [-0.9, -6.74, 22.68], [-5.15, -5.58, 22.32], [-1.41, -6.61, 20.49], [-3.27, -4.29, 20.32], [-1.25, -1.74, 31.79], [-0.18, -3.66, 31.67], [-4.45, -2.5, 31.23], [-0.57, -3.54, 29.33], [-2.57, -1.35, 29.33], [-4.41, -2.5, 27.45], [-0.16, -3.66, 27.12], [-1.23, -1.73, 26.76], [-5.06, -0.7, 24.93], [-3.07, -2.89, 24.89], [-1.2, -1.73, 23.01], [-0.1, -3.64, 22.69], [-4.36, -2.47, 22.37], [-0.46, -3.46, 20.49], [-2.49, -1.13, 20.46], [1.04, -17.16, 31.79], [-5.52, -0.58, 31.67], [-2.16, -17.92, 31.23], [-5.91, -0.46, 29.33], [-0.28, -16.77, 29.33], [-2.12, -17.92, 27.45], [-5.5, -0.57, 27.12], [1.06, -17.15, 26.76], [-2.79, -16.11, 24.94], [-0.8, -18.31, 24.92], [1.03, -17.15, 23.04], [-5.47, -0.56, 22.75], [-2.12, -17.89, 22.45], [-5.82, -0.39, 20.54], [-0.46, -16.6, 20.4], [-4.3, -14.07, 31.79], [-3.24, -16.0, 31.67], [-1.4, -14.83, 31.23], [-3.62, -15.88, 29.33], [0.48, -13.68, 29.33], [-1.36, -14.84, 27.45], [-3.21, -15.99, 27.12], [-4.28, -14.07, 26.76], [-2.04, -13.02, 24.92], [-0.05, -15.22, 24.93], [-4.33, -14.08, 23.03], [-3.24, -15.99, 22.77], [-1.38, -14.84, 22.46], [-3.62, -15.91, 20.6], [0.31, -13.76, 20.37], [-3.54, -10.99, 31.79], [-2.47, -12.91, 31.67], [-0.63, -11.75, 31.23], [-2.86, -12.79, 29.33], [-4.86, -10.6, 29.33], [-0.6, -11.75, 27.45], [-2.44, -12.91, 27.12], [-3.52, -10.98, 26.76], [-1.28, -9.94, 24.89], [0.7, -12.12, 24.91], [-3.58, -10.99, 22.98], [-2.5, -12.92, 22.73], [-0.64, -11.77, 22.39], [-2.87, -12.91, 20.56], [-5.08, -10.78, 20.32]], "relaxed_positions_A": [[-3.05, -14.1, 6.61], [-1.52, -14.98, 8.84], [-3.05, -15.86, 10.0], [-3.05, -14.1, 11.15], [-1.53, -14.98, 13.4], [-3.05, -14.11, 15.71], [-3.04, -15.85, 16.9], [-1.54, -14.93, 18.12], [-4.57, -11.46, 6.61], [-3.05, -12.33, 8.84], [-4.58, -13.22, 10.0], [-4.58, -11.45, 11.15], [-3.05, -12.33, 13.4], [-4.59, -11.45, 15.65], [-4.6, -13.19, 16.84], [-3.07, -12.27, 17.88], [0.01, -14.1, 6.61], [-4.58, -14.98, 8.84], [0.0, -15.86, 10.0], [0.0, -14.1, 11.15], [-4.58, -14.98, 13.4], [-0.02, -14.1, 15.73], [-0.0, -15.86, 16.9], [-4.59, -14.93, 18.01], [-1.52, -11.46, 6.61], [0.0, -12.33, 8.84], [-1.52, -13.22, 10.0], [-1.52, -11.45, 11.15], [0.0, -12.33, 13.4], [-1.51, -11.46, 15.65], [-1.53, -13.2, 16.85], [-0.04, -12.27, 18.02], [-3.05, -8.81, 6.61], [-1.52, -9.69, 8.84], [-3.05, -10.57, 10.0], [-3.05, -8.81, 11.15], [-1.53, -9.69, 13.4], [-3.05, -8.8, 15.61], [-3.04, -10.54, 16.75], [-1.51, -9.66, 17.85], [-4.57, -6.17, 6.61], [-3.05, -7.05, 8.84], [-4.58, -7.93, 10.0], [-4.58, -6.17, 11.15], [-3.05, -7.05, 13.4], [-4.59, -6.17, 15.65], [-4.57, -7.92, 16.77], [-3.01, -7.06, 17.91], [0.01, -8.81, 6.61], [-4.58, -9.69, 8.84], [0.0, -10.57, 10.0], [0.0, -8.81, 11.15], [-4.58, -9.69, 13.4], [0.02, -8.81, 15.63], [0.02, -10.56, 16.81], [-4.52, -9.64, 17.93], [-1.52, -6.17, 6.61], [0.0, -7.05, 8.84], [-1.52, -7.93, 10.0], [-1.52, -6.17, 11.15], [0.0, -7.05, 13.4], [-1.54, -6.16, 15.63], [-1.51, -7.92, 16.74], [-0.02, -7.06, 17.93], [-3.05, -3.53, 6.61], [-1.52, -4.41, 8.84], [-3.05, -5.29, 10.0], [-3.05, -3.52, 11.15], [-1.53, -4.41, 13.4], [-3.08, -3.54, 15.67], [-3.09, -5.3, 16.79], [-1.56, -4.46, 17.94], [-4.57, -0.88, 6.61], [-3.05, -1.76, 8.84], [-4.58, -2.64, 10.0], [-4.58, -0.88, 11.15], [-3.05, -1.76, 13.4], [-4.57, -0.89, 15.7], [-4.61, -2.69, 16.83], [-3.07, -1.86, 17.97], [0.01, -3.53, 6.61], [-4.58, -4.41, 8.84], [0.0, -5.29, 10.0], [0.0, -3.52, 11.15], [-4.58, -4.41, 13.4], [-0.02, -3.54, 15.65], [-0.02, -5.31, 16.78], [-4.68, -4.45, 17.99], [-1.52, -0.88, 6.61], [0.0, -1.76, 8.84], [-1.52, -2.64, 10.0], [-1.52, -0.88, 11.15], [0.0, -1.76, 13.4], [-1.53, -0.88, 15.69], [-1.55, -2.67, 16.8], [-0.02, -1.82, 17.95], [-1.52, -16.74, 6.61], [0.0, -17.62, 8.84], [-3.05, -0.0, 10.0], [-1.52, -16.74, 11.15], [0.0, -17.62, 13.4], [-1.52, -16.74, 15.75], [-3.03, -0.04, 16.89], [0.06, -17.67, 18.01], [-4.57, -16.74, 6.61], [-3.05, -17.62, 8.84], [-6.1, -0.0, 10.0], [-4.58, -16.74, 11.15], [-3.05, -17.62, 13.4], [-4.56, -16.73, 15.73], [-6.08, -0.01, 16.83], [-3.01, -17.64, 18.06], [-2.76, -7.88, 31.82], [-1.69, -9.8, 31.7], [0.15, -8.64, 31.26], [-2.08, -9.69, 29.36], [-4.08, -7.49, 29.36], [0.18, -8.64, 27.48], [-1.67, -9.8, 27.15], [-2.74, -7.88, 26.79], [-0.43, -6.85, 24.91], [-4.6, -9.02, 24.9], [-2.76, -7.87, 22.98], [-1.68, -9.82, 22.74], [0.17, -8.67, 22.33], [-2.31, -9.68, 20.57], [-4.31, -7.55, 20.27], [-2.0, -4.8, 31.82], [-0.93, -6.72, 31.7], [-5.2, -5.56, 31.26], [-1.32, -6.6, 29.36], [-3.32, -4.41, 29.36], [-5.16, -5.56, 27.48], [-0.9, -6.72, 27.15], [-1.98, -4.79, 26.79], [0.35, -3.77, 24.92], [-3.83, -5.94, 24.89], [-1.95, -4.78, 23.01], [-0.89, -6.72, 22.72], [-5.12, -5.57, 22.32], [-1.45, -6.56, 20.53], [-3.23, -4.27, 20.37], [-1.24, -1.72, 31.82], [-0.17, -3.64, 31.7], [-4.43, -2.48, 31.26], [-0.56, -3.52, 29.36], [-2.55, -1.32, 29.36], [-4.4, -2.48, 27.48], [-0.14, -3.63, 27.15], [-1.22, -1.71, 26.79], [-5.01, -0.69, 24.94], [-3.06, -2.85, 24.91], [-1.2, -1.71, 23.03], [-0.1, -3.62, 22.73], [-4.36, -2.44, 22.36], [-0.51, -3.46, 20.51], [-2.52, -1.02, 20.47], [1.05, -17.13, 31.82], [-5.51, -0.55, 31.7], [-2.14, -17.89, 31.26], [-5.9, -0.44, 29.36], [-0.26, -16.74, 29.36], [-2.11, -17.9, 27.48], [-5.48, -0.55, 27.15], [1.07, -17.13, 26.79], [-2.74, -16.1, 24.96], [-0.78, -18.29, 24.94], [1.03, -17.13, 23.04], [-5.48, -0.54, 22.77], [-2.12, -17.86, 22.46], [-5.89, -0.32, 20.54], [-0.49, -16.56, 20.41], [-4.29, -14.05, 31.82], [-3.22, -15.97, 31.7], [-1.38, -14.81, 31.26], [-3.61, -15.85, 29.36], [0.5, -13.66, 29.36], [-1.35, -14.81, 27.48], [-3.19, -15.97, 27.15], [-4.27, -14.04, 26.79], [-1.97, -13.01, 24.95], [-0.02, -15.2, 24.95], [-4.31, -14.05, 23.06], [-3.23, -15.96, 22.81], [-1.36, -14.81, 22.49], [-3.62, -15.85, 20.61], [0.33, -13.73, 20.4], [-3.53, -10.97, 31.82], [-2.46, -12.89, 31.7], [-0.62, -11.73, 31.26], [-2.85, -12.77, 29.36], [-4.84, -10.57, 29.36], [-0.58, -11.73, 27.48], [-2.43, -12.88, 27.15], [-3.51, -10.96, 26.79], [-1.21, -9.92, 24.92], [0.74, -12.1, 24.93], [-3.54, -10.96, 23.02], [-2.46, -12.88, 22.77], [-0.6, -11.74, 22.43], [-2.87, -12.85, 20.6], [-5.04, -10.77, 20.37]], "largest_force_eV_per_A": 0.065}, "run_times": ["structure search with the learned potential PET-MAD and D3 (202 atoms): 462 s on 16 vCPUs (AMD EPYC).", "r²SCAN+rVV10 relaxation of a slab in our DFT code, 7 runs (90 to 202 atoms): 172 to 1,642 s each on 16 vCPUs (AMD EPYC, Intel Xeon).", "r²SCAN+rVV10 single point of a slab in our DFT code, 7 runs (90 to 202 atoms): 98 to 1,597 s each on 16 vCPUs (AMD EPYC)."]}